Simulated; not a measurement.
{"formula": "Fe3Si", "space_group": "Fm-3m", "property": "sound speeds, the Debye temperature, and rough estimates of the thermal conductivity", "method": {"name": "Christoffel's equation for sound, starting from the crystal as relaxed in vdW-DF-cx", "program": "VASP 6.6.1", "run_in": "vdW-DF-cx", "by_quantity": ["Debye temperature, longitudinal speed of sound, transverse speed of sound: vdW-DF-cx, from the elastic constants"], "in_general": "The elastic constants, from strained cells in the ground state's own method, give the speeds and the Debye temperature. Cahill's model gives the conductivity of a glass, and Slack's formula a rough one for the crystal, with no scattering calculated and the anharmonicity guessed from Poisson's ratio. In our test on 51 measured crystals, with r²SCAN's elastic constants, Slack's was typically off by a factor of 2.6, either way. The ground state's own program gives the stresses. Our own scripts fit the elastic constants to them, and apply the published formulas."}, "structure": {"cell": {"a": 5.547}, "sites": [["Fe", "4a", 0, 0, 0], ["Fe", "8c", 0.25, 0.25, 0.25], ["Si", "4b", 0.5, 0.5, 0.5]], "relaxed_in": "vdW-DF-cx", "starting_structure": "a measured one from the Crystallography Open Database"}, "values": {"longitudinal_sound_speed_of_a_polycrystal_in_km/s": 7.04, "shear_sound_speed_of_a_polycrystal_in_km/s": 3.77, "Debye_mean_of_the_sound_speeds_in_km/s": 4.15, "highest_sound_speed_in_any_direction_in_km/s": 7.63, "lowest_sound_speed_in_any_direction_in_km/s": 2.84, "acoustic_impedance_of_a_polycrystal_in_MRayl": 53.6, "Debye_temperature_from_the_elastic_constants_in_K": 561, "least_lattice_thermal_conductivity_at_300_K_by_Cahill's_model_in_W/(m_K)": 1.33, "lattice_thermal_conductivity_at_300_K_by_Slack's_formula_in_W/(m_K)": null}, "notes_on_the_results": {"notes": ["Sound, from the elastic constants by VASP's vdW-DF-cx: in a polycrystal 7.04 km/s lengthwise and 3.77 in shear, from a bulk modulus of 233 GPa, a shear modulus of 108 GPa and a density of 7.61 g/cm³. Its acoustic impedance is 53.6 MRayl.", "The three waves' speeds in km/s are 6.43, 4.56 and 4.56 along a. Over all directions they range from 2.84 to 7.63.", "Debye temperature: 561 K, from a mean speed of 4.15 km/s, which is over the single crystal's directions and weights the slowest waves most.", "Cahill's model gives 1.33 W/(m K) at 300 K for the conductivity that its lattice would have as a glass, which is roughly the least that it could have.", "In vdW-DF-cx it is a metal, whose electrons carry and scatter heat, so Slack's estimate is left out."]}, "run_times": {"this_calculation": ["The learned potential PET-OMat, finite-difference Hessian to precondition DFT's relaxation, 3 runs (4 atoms): 1 to 11 s each on 4 vCPUs (AMD EPYC), summing to 23 s.", "VASP, vdW-DF-cx relaxation in a fixed cell for the elastic constants, 3 runs (4 atoms, 19×19×19 k-mesh, spin-polarised): from 2.0 min (1 step) to 23 min (3 steps) on 16 vCPUs (AMD EPYC), summing to 36 min.", "Together these used 9.5 vCPU-hours."]}}